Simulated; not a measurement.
{"formula": "Ti2Nb5Mo4", "space_group": "C2/m", "property": "orbital make-up of the electronic states", "method": {"name": "r²SCAN, with Löwdin's projections of the states", "program": "our DFT code", "known_error": "In our tests on 61 crystals, our DFT code and VASP agreed within 0.05 eV on a centre and 1 point on a share nine times in ten, but another choice of orbitals often changes a share by 10 to 60% of itself, and typically moves a centre by 0.1 eV, or by 0.3 for an early metal's d and 0.7 for a metal's p."}, "notes": ["Our DFT code projects the states on free atoms' orbitals, made orthogonal by Löwdin's method, and our own script averages over energy, so counts and shares are approximate.", "A shell's centre is the mean energy of the middle 80% of its filled states, over all its element's atoms, and its marks are the means around their 10% and 90% points. Its count includes its share of the bonds, so a formally empty shell has one too.", "Energies are from the Fermi level, and states are counted down to −17 eV. A shell may have gaps between its marks, so its centre is a mean and needn't be a level. Weight in a distant band can pull a mark far out, and the centre too.", "Densities of states are of both spins, and are converged to about 5%, except beside narrow peaks and in dips. Those at the Fermi level are averaged over about 0.1 eV, so beside a steep edge they take in its tail.", "The rest of the states lies in shells that aren't named, such as most elements' outer s, or in no orbital, as between the atoms. Most metals' empty p shells aren't projected on, so their neighbours' counts and shares take in part of that weight."], "values": {"filled_shells": {"Ti 3d": {"electrons_per_atom": 2.8, "centre_eV": -1.35, "lower_mark_eV": -3.1, "upper_mark_eV": -0.2}, "Nb 4d": {"electrons_per_atom": 4.2, "centre_eV": -1.92, "lower_mark_eV": -3.6, "upper_mark_eV": -0.4}, "Mo 4d": {"electrons_per_atom": 5.3, "centre_eV": -1.85, "lower_mark_eV": -3.5, "upper_mark_eV": -0.4}}, "states_at_the_fermi_level_per_eV_per_atom": 1.08, "mean_states_per_eV_per_atom_in_ranges_from_the_fermi_level": {"−1.5 to 0 eV": 1.36, "−0.3 to 0 eV": 1.2, "0 to 0.3 eV": 0.91, "0 to 1.5 eV": 0.58}, "shares_at_the_fermi_level_percent": {"Nb 4d": 35, "Mo 4d": 30, "Ti 3d": 19, "the rest": 16}, "states_at_the_fermi_level_per_eV_per_atom_of_its_element": {"Ti 3d": 1.13, "Nb 4d": 0.85, "Mo 4d": 0.88}}, "structure": {"cell": {"a": 16.294, "b": 3.229, "c": 7.347, "beta": 107.1}, "sites": [["Ti", "4i", 0.085, 0, 0.4485], ["Nb", "2a", 0, 0, 0], ["Nb", "4i", 0.1767, 0, 0.9045], ["Nb", "4i", 0.2659, 0, 0.3581], ["Mo", "4i", 0.3651, 0, 0.8182], ["Mo", "4i", 0.4525, 0, 0.2737]], "relaxed_in": "r²SCAN", "starting_structure": "a calculated one from the Alexandria database"}, "ground_state": {"method": "r²SCAN", "program": "our DFT code", "energy_above_hull_meV_per_atom": 31, "magnetic_order": "none"}, "notes_on_the_results": {"notes": ["Within 1.5 eV of the Fermi level the density of states, per eV and atom and averaged over about 0.1 eV, is highest (1.61) at −0.60 eV. It stays above half of that from −2.18 to +0.23 eV, which reaches beyond those 1.5 eV. Within 1.5 eV of the Fermi level it is lowest (0.41) at +0.90 eV."]}, "run_times": {"this_property": ["Our DFT code, r²SCAN single point with density of states (11 atoms, 605 k-points, 4,410-point k-mesh for the density of states): 1.8 min on 16 vCPUs (AMD EPYC)."]}}